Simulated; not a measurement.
{"formula": "Ti20Ge9Sb3", "space_group": "Pm", "property": "relaxed structure and formation energy", "method": {"name": "r²SCAN", "program": "dft", "known_error": "On alloys and other crystals with few anions or none in our tests, it missed measured formation enthalpies by 0.05 eV per atom and volumes by 1.5% on average. Its competing phases and elements may have used any of our builds. Put on one zero, their energies agreed within 0.13 meV per atom in nine of ten, but about one magnetic run in fifty ended in another state."}, "notes": ["A learned potential took the relaxation's first steps, and DFT finished it. No distortion of lower symmetry was looked for, except any that an order of spins or orbitals brings, so the crystal may be unstable against one.", "The values with spin–orbit coupling rest on a further run, with no atom moved. All the others leave it out.", "The hull is built from a list of measured and predicted phases of these elements, in the same method. Most of those were relaxed by a learned potential and then loosely by DFT, which in a few left the potential's cell as it was.", "In our tests the cohesive energies of 22 transition metals missed by 0.4 eV per atom on average, and a compound carries its elements' errors in proportion.", "The states at the Fermi level are averaged over about 0.1 eV.", "A label such as Ti1 counts that element's sites, in the structure's order.", "The formation energy is relative to ω-Ti (lower in r²SCAN than its usual form), diamond Ge and rhombohedral Sb.", "Our list of phases has no other structure of this formula, so none was compared.", "The relaxed crystal is itself among the listed phases, one from the Materials Project."], "structure": {"cell": {"a": 7.64, "b": 5.251, "c": 13.343, "beta": 90.19}, "sites": [["Ti", "1a", 0, 0, 0], ["Ti", "1a", 0.0041, 0, 0.7426], ["Ti", "1a", 0.1314, 0, 0.3717], ["Ti", "1a", 0.5015, 0, 0.4958], ["Ti", "1a", 0.5029, 0, 0.2415], ["Ti", "1a", 0.6263, 0, 0.8714], ["Ti", "1b", 0.1113, 0.5, 0.8722], ["Ti", "1b", 0.243, 0.5, 0.5032], ["Ti", "1b", 0.2545, 0.5, 0.2386], ["Ti", "1b", 0.6135, 0.5, 0.3648], ["Ti", "1b", 0.7537, 0.5, 0.003], ["Ti", "1b", 0.7618, 0.5, 0.749], ["Ti", "2c", 0.3685, 0.2437, 0.7056], ["Ti", "2c", 0.3695, 0.2467, 0.0421], ["Ti", "2c", 0.8711, 0.2469, 0.1997], ["Ti", "2c", 0.8814, 0.2437, 0.5405], ["Ge", "1a", 0.1787, 0, 0.1786], ["Ge", "1a", 0.184, 0, 0.5649], ["Ge", "1a", 0.2579, 0, 0.8736], ["Ge", "1a", 0.6776, 0, 0.0638], ["Ge", "1a", 0.6814, 0, 0.679], ["Ge", "1a", 0.7624, 0, 0.37], ["Ge", "1b", 0.0689, 0.5, 0.0657], ["Ge", "1b", 0.0706, 0.5, 0.6784], ["Ge", "1b", 0.5695, 0.5, 0.1742], ["Sb", "1b", 0.483, 0.5, 0.8732], ["Sb", "1b", 0.5727, 0.5, 0.5673], ["Sb", "1b", 0.9835, 0.5, 0.3689]], "relaxed_in": "r²SCAN", "before_relaxation": {"source": "a calculated one from the Materials Project", "space_group": "Pm", "cell": {"a": 7.674, "b": 5.251, "c": 13.41, "beta": 90.01}, "sites": [["Ti", "1a", 0, 0, 0], ["Ti", "1a", 0.0015, 0, 0.744], ["Ti", "1a", 0.1299, 0, 0.3719], ["Ti", "1a", 0.4987, 0, 0.4967], ["Ti", "1a", 0.5007, 0, 0.2433], ["Ti", "1a", 0.6293, 0, 0.8722], ["Ti", "1b", 0.1113, 0.5, 0.8719], ["Ti", "1b", 0.2438, 0.5, 0.5018], ["Ti", "1b", 0.2549, 0.5, 0.2398], ["Ti", "1b", 0.6134, 0.5, 0.3653], ["Ti", "1b", 0.7551, 0.5, 0.0031], ["Ti", "1b", 0.7608, 0.5, 0.7471], ["Ti", "2c", 0.367, 0.2438, 0.7052], ["Ti", "2c", 0.3711, 0.2466, 0.0425], ["Ti", "2c", 0.8713, 0.2468, 0.2006], ["Ti", "2c", 0.8794, 0.2436, 0.5411], ["Ge", "1a", 0.178, 0, 0.1784], ["Ge", "1a", 0.1805, 0, 0.5655], ["Ge", "1a", 0.259, 0, 0.8734], ["Ge", "1a", 0.6778, 0, 0.0653], ["Ge", "1a", 0.6792, 0, 0.6792], ["Ge", "1a", 0.7606, 0, 0.371], ["Ge", "1b", 0.0705, 0.5, 0.0665], ["Ge", "1b", 0.0707, 0.5, 0.6775], ["Ge", "1b", 0.5704, 0.5, 0.1749], ["Sb", "1b", 0.4844, 0.5, 0.8731], ["Sb", "1b", 0.5712, 0.5, 0.567], ["Sb", "1b", 0.9826, 0.5, 0.3696]]}}, "values": {"formation_energy_eV_per_atom": -0.684, "energy_above_hull_meV_per_atom": 31, "cohesive_energy_eV_per_atom": 4.94, "band_gap_eV": 0.0, "states_at_fermi_level_per_eV_per_atom": 0.68, "unenhanced_sommerfeld_coefficient_mJ_per_K2_per_mol_of_atoms": 1.61, "density_g_per_cm3": 6.13, "volume_Å3_per_atom": 16.73, "magnetic_order": "none", "formation_energy_with_spin_orbit_eV_per_atom": -0.684, "band_gap_with_spin_orbit_eV": 0.0, "states_at_fermi_level_with_spin_orbit_per_eV_per_atom": 0.68, "dimensions_of_bonding": 3, "is_polar": true, "nearest_neighbours_Å": {"Ti–Ge": 2.54, "Ti–Ti": 2.56, "Ti–Sb": 2.66}, "neighbours": {"Ti1, Ti2 and Ti5": "5 Ge at 2.60 to 2.82 Å and 10 Ti at 3.10 to 3.43 Å", "Ti3, Ti4 and Ti6": "3 Ge at 2.60 to 2.82 Å, 2 Sb at 2.84 to 2.86 Å and 10 Ti at 3.22 to 3.39 Å", "Ti7 and Ti11": "4 Ge at 2.55 to 2.85 Å, 1 Sb at 2.69 to 2.84 Å and 10 Ti at 3.07 to 3.39 Å", "Ti8": "2 Sb at 2.66 and 2.67 Å, 3 Ge (1 at 2.69 and 2 at 2.79 Å) and 9 Ti at 3.11 to 3.38 Å", "Ti9": "4 Ge (1 at 2.56, 1 at 2.70 and 2 at 2.80 Å), 1 Sb at 2.71 Å and 9 Ti at 3.07 to 3.31 Å", "Ti10": "3 Ge (1 at 2.56 and 2 at 2.86 Å), 2 Sb at 2.72 and 2.83 Å and 10 Ti at 3.21 to 3.39 Å", "Ti12": "3 Ge (1 at 2.54 and 2 at 2.85 Å), 2 Sb at 2.70 and 2.82 Å and 10 Ti at 3.13 to 3.39 Å", "Ti13 and Ti16": "8 Ti (2 at 2.56 to 2.69 and 6 at 3.10 to 3.39 Å), 4 Ge at 2.66 to 2.76 Å and 2 Sb at 2.74 to 2.77 Å", "Ti14 and Ti15": "8 Ti (2 at 2.59 to 2.66 and 6 at 3.07 to 3.30 Å), 5 Ge at 2.67 to 2.75 Å and 1 Sb at 2.75 to 2.76 Å", "Ge1, Ge2, Ge4, Ge7, Ge8 and Ge9": "9 Ti at 2.54 to 2.82 Å", "Ge3, Ge5 and Ge6": "9 Ti at 2.60 to 2.86 Å and 2 Sb at 3.12 to 3.14 Å", "Sb1, Sb2 and Sb3": "9 Ti at 2.66 to 2.86 Å and 2 Ge at 3.12 to 3.14 Å"}, "shortest_distances_of_other_pairs_Å": {"Ge–Ge": 3.12}, "lowest_mixture_of_other_formulas": [{"formula": "Ti5Ge3", "space_group": "P6_3/mcm", "share_of_atoms": 0.625, "formation_energy_eV_per_atom": -0.75, "structure_is_from": "the Materials Project"}, {"formula": "Ti5GeSb2", "space_group": "I4/mcm", "share_of_atoms": 0.375, "formation_energy_eV_per_atom": -0.657, "structure_is_from": "OQMD"}], "energy_above_that_mixture_meV_per_atom": 31}, "notes_on_the_results": {"notes": ["No lower state came from starting with parallel or opposed spins."]}, "run_times": {"relaxation_and_ground_state": ["The learned potential PET-MAD, first guess at the structure, which DFT may not use (32 atoms): 15 s on 4 vCPUs (AMD EPYC).", "r²SCAN single point, 11 runs (32 atoms): from 52 s (60 k-points, light settings) to 6.6 min (60 k-points, spin-polarised, light settings) on 4 vCPUs, summing to 36 min.", "r²SCAN single point, 5 runs: from 46 s (32 atoms, 60 k-points, spin-polarised, light settings) to 2.6 min (64 atoms, 40 k-points, spin-polarised, light settings) on 16 vCPUs, summing to 6.2 min.", "r²SCAN single point (32 atoms, 60 k-points, spin-polarised, light settings): 5 s on one H100 GPU.", "r²SCAN relaxation (32 atoms, 80 k-points, 5 steps): 7.5 min on 4 vCPUs (Intel Xeon Platinum 8259CL).", "r²SCAN single point with band energies (32 atoms, 100 k-points, bands at 149 k-points): 1.8 min on 16 vCPUs (AMD EPYC).", "r²SCAN single point with density of states (32 atoms, 40 k-points, 320-point k-mesh for the density of states): 3.2 min on 4 vCPUs (Intel Xeon 6975P-C).", "r²SCAN+SOC single point with density of states (32 atoms, 40 k-points, 320-point k-mesh for the density of states): 4.3 min on 16 vCPUs (Intel Xeon 6975P-C).", "Together these used 6.4 vCPU-hours and 5 s of an H100."]}}